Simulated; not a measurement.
{"series": "the step X–Y + H₂ → X–H + H–Y (X and Y are the bond's own atoms), at the bonds of one interface in a stack of amorphous SiO₂ on amorphous InGaZnO₄ (model 2), at interface 1, amorphous InGaZnO₄ under amorphous SiO₂", "what_changes": "the bond", "about": "These values are gathered from the members' own records, and the series may have further members that aren't given here. A pair of members is compared in the methods that have both. The methods disagree on it if two put it in opposite orders, each by more than any stated margin, and it's otherwise too close to tell if one is within that margin. Signs are counted likewise. A percentage is null where the mean size is within the margin. Agreement between methods doesn't show that they're right.", "quantities": [{"quantity": "the barrier from the start, in eV", "methods_and_checks": ["Plane-wave PAW DFT, with waves that fade out about a cutoff of 510 eV and end at 561, the one k-point (¼, ¼, ¼) and 0.01 eV of Gaussian smearing. A learned potential proposed each route, and r²SCAN and HSE06 each relaxed its ends and its elastic band, unless a member's note says otherwise. The other hybrids are single points on HSE06's path, and the other functionals on r²SCAN's. Each member has its own lowest route, so the partner atoms can differ, as well as what the series changes. A route has a start and an end. Each is this route's own local minimum, with the reactants or the products side by side, and their lowest form can lie well under it. Against 10 measured activation energies of H₂'s reaction with dangling bonds and of the H's loss, with zero-point terms, HSE06 was 0.35 eV off on average (16% of their size). That missed our marks, but beat predicting no change between like cases. The others' mean misses were: HISS 0.36 eV (17%), r²SCAN 0.39 eV (18%). At the Si and Ge of a channel, its barriers counted from H₂ in the gas were on average 0.33 eV too low (21%), and its energies to free an H atom 0.48 eV too high (18%). Some of the measured barriers count from H₂ dissolved in the oxide, which could move that first error by 0.1 eV (6%) either way. Those are all in Si, SiGe, SiC or SiO₂, and no other material's, passivant's or step's energy was checked."], "members": [{"member": "one of the stack's own Si–O bonds, at Si168–O207, 2.1 Å into the amorphous SiO₂ from interface 1, amorphous InGaZnO₄ under amorphous SiO₂", "note": "In HSE06 and r²SCAN an atom over 5 Å away moves by over 0.4 Å between the ends, so the energies may include a change in the stack itself. In r²SCAN another route's start, with the reactants placed otherwise, lies 0.19 eV under this one's, so the barrier from there is that much higher.", "HSE06": 2.45, "HISS": 2.59, "r²SCAN": 2.49, "r²SCAN+rVV10": 2.51, "RPBE": 2.23}, {"member": "one of the stack's own Zn–O bonds, at Zn58–O180, 0.1 Å into the amorphous SiO₂ from interface 1, amorphous InGaZnO₄ under amorphous SiO₂", "note": "In HSE06 and r²SCAN an atom over 5 Å away moves by over 0.4 Å between the ends, so the energies may include a change in the stack itself.", "HSE06": 1.48, "HISS": 1.59, "r²SCAN": 1.46, "r²SCAN+rVV10": 1.46, "RPBE": 1.38}], "agreement": {"margin": 0.05, "all methods": {"on_each_member's_sign": {"agree": 2, "disagree": 0}, "on_each_pair's_order": {"agree": 1, "disagree": 0}}, "HISS against HSE06": {"on_each_member's_sign": {"agree": 2, "disagree": 0}, "on_each_pair's_order": {"agree": 1, "disagree": 0}, "mean_difference": 0.125, "mean_absolute_difference_as_percent_of_the_mean_size": 6.4, "mean_absolute_difference_in_changes_between_members_as_percent_of_their_mean_size": 3.1}, "r²SCAN against HSE06": {"on_each_member's_sign": {"agree": 2, "disagree": 0}, "on_each_pair's_order": {"agree": 1, "disagree": 0}, "mean_difference": 0.01, "mean_absolute_difference_as_percent_of_the_mean_size": 1.5, "mean_absolute_difference_in_changes_between_members_as_percent_of_their_mean_size": 6.2}, "r²SCAN+rVV10 against HSE06": {"on_each_member's_sign": {"agree": 2, "disagree": 0}, "on_each_pair's_order": {"agree": 1, "disagree": 0}, "mean_difference": 0.02, "mean_absolute_difference_as_percent_of_the_mean_size": 2.0, "mean_absolute_difference_in_changes_between_members_as_percent_of_their_mean_size": 8.2}, "RPBE against HSE06": {"on_each_member's_sign": {"agree": 2, "disagree": 0}, "on_each_pair's_order": {"agree": 1, "disagree": 0}, "mean_difference": -0.16, "mean_absolute_difference_as_percent_of_the_mean_size": 8.1, "mean_absolute_difference_in_changes_between_members_as_percent_of_their_mean_size": 12.4}}}, {"quantity": "the reverse barrier, in eV", "methods_and_checks": ["Plane-wave PAW DFT, with waves that fade out about a cutoff of 510 eV and end at 561, the one k-point (¼, ¼, ¼) and 0.01 eV of Gaussian smearing. A learned potential proposed each route, and r²SCAN and HSE06 each relaxed its ends and its elastic band, unless a member's note says otherwise. The other hybrids are single points on HSE06's path, and the other functionals on r²SCAN's. Each member has its own lowest route, so the partner atoms can differ, as well as what the series changes. A route has a start and an end. Each is this route's own local minimum, with the reactants or the products side by side, and their lowest form can lie well under it. Against 10 measured activation energies of H₂'s reaction with dangling bonds and of the H's loss, with zero-point terms, HSE06 was 0.35 eV off on average (16% of their size). That missed our marks, but beat predicting no change between like cases. The others' mean misses were: HISS 0.36 eV (17%), r²SCAN 0.39 eV (18%). At the Si and Ge of a channel, its barriers counted from H₂ in the gas were on average 0.33 eV too low (21%), and its energies to free an H atom 0.48 eV too high (18%). Some of the measured barriers count from H₂ dissolved in the oxide, which could move that first error by 0.1 eV (6%) either way. Those are all in Si, SiGe, SiC or SiO₂, and no other material's, passivant's or step's energy was checked."], "members": [{"member": "one of the stack's own Si–O bonds, at Si168–O207, 2.1 Å into the amorphous SiO₂ from interface 1, amorphous InGaZnO₄ under amorphous SiO₂", "note": "In HSE06 and r²SCAN an atom over 5 Å away moves by over 0.4 Å between the ends, so the energies may include a change in the stack itself. In r²SCAN another route's start, with the reactants placed otherwise, lies 0.19 eV under this one's, so the barrier from there is that much higher.", "HSE06": 0.93, "HISS": 0.9, "r²SCAN": 0.95, "r²SCAN+rVV10": 0.98, "RPBE": 0.97}, {"member": "one of the stack's own Zn–O bonds, at Zn58–O180, 0.1 Å into the amorphous SiO₂ from interface 1, amorphous InGaZnO₄ under amorphous SiO₂", "note": "In HSE06 and r²SCAN an atom over 5 Å away moves by over 0.4 Å between the ends, so the energies may include a change in the stack itself.", "HSE06": 1.37, "HISS": 1.43, "r²SCAN": 1.29, "r²SCAN+rVV10": 1.29, "RPBE": 1.38}], "agreement": {"margin": 0.05, "all methods": {"on_each_member's_sign": {"agree": 2, "disagree": 0}, "on_each_pair's_order": {"agree": 1, "disagree": 0}}, "HISS against HSE06": {"on_each_member's_sign": {"agree": 2, "disagree": 0}, "on_each_pair's_order": {"agree": 1, "disagree": 0}, "mean_difference": 0.015, "mean_absolute_difference_as_percent_of_the_mean_size": 3.9, "mean_absolute_difference_in_changes_between_members_as_percent_of_their_mean_size": 20.5}, "r²SCAN against HSE06": {"on_each_member's_sign": {"agree": 2, "disagree": 0}, "on_each_pair's_order": {"agree": 1, "disagree": 0}, "mean_difference": -0.03, "mean_absolute_difference_as_percent_of_the_mean_size": 4.3, "mean_absolute_difference_in_changes_between_members_as_percent_of_their_mean_size": 22.7}, "r²SCAN+rVV10 against HSE06": {"on_each_member's_sign": {"agree": 2, "disagree": 0}, "on_each_pair's_order": {"agree": 1, "disagree": 0}, "mean_difference": -0.015, "mean_absolute_difference_as_percent_of_the_mean_size": 5.7, "mean_absolute_difference_in_changes_between_members_as_percent_of_their_mean_size": 29.5}, "RPBE against HSE06": {"on_each_member's_sign": {"agree": 2, "disagree": 0}, "on_each_pair's_order": {"agree": 1, "disagree": 0}, "mean_difference": 0.025, "mean_absolute_difference_as_percent_of_the_mean_size": 2.2, "mean_absolute_difference_in_changes_between_members_as_percent_of_their_mean_size": 6.8}}}, {"quantity": "the reaction energy, in eV", "methods_and_checks": ["Plane-wave PAW DFT, with waves that fade out about a cutoff of 510 eV and end at 561, the one k-point (¼, ¼, ¼) and 0.01 eV of Gaussian smearing. A learned potential proposed each route, and r²SCAN and HSE06 each relaxed its ends and its elastic band, unless a member's note says otherwise. The other hybrids are single points on HSE06's path, and the other functionals on r²SCAN's. Each member has its own lowest route, so the partner atoms can differ, as well as what the series changes. A route has a start and an end. Each is this route's own local minimum, with the reactants or the products side by side, and their lowest form can lie well under it. Against 10 measured activation energies of H₂'s reaction with dangling bonds and of the H's loss, with zero-point terms, HSE06 was 0.35 eV off on average (16% of their size). That missed our marks, but beat predicting no change between like cases. The others' mean misses were: HISS 0.36 eV (17%), r²SCAN 0.39 eV (18%). At the Si and Ge of a channel, its barriers counted from H₂ in the gas were on average 0.33 eV too low (21%), and its energies to free an H atom 0.48 eV too high (18%). Some of the measured barriers count from H₂ dissolved in the oxide, which could move that first error by 0.1 eV (6%) either way. Those are all in Si, SiGe, SiC or SiO₂, and no other material's, passivant's or step's energy was checked."], "members": [{"member": "one of the stack's own Si–O bonds, at Si168–O207, 2.1 Å into the amorphous SiO₂ from interface 1, amorphous InGaZnO₄ under amorphous SiO₂", "note": "In HSE06 and r²SCAN an atom over 5 Å away moves by over 0.4 Å between the ends, so the energies may include a change in the stack itself. In r²SCAN another route's start, with the reactants placed otherwise, lies 0.19 eV under this one's, so the barrier from there is that much higher.", "HSE06": 1.52, "HISS": 1.69, "r²SCAN": 1.53, "r²SCAN+rVV10": 1.53, "RPBE": 1.26}, {"member": "one of the stack's own Zn–O bonds, at Zn58–O180, 0.1 Å into the amorphous SiO₂ from interface 1, amorphous InGaZnO₄ under amorphous SiO₂", "note": "In HSE06 and r²SCAN an atom over 5 Å away moves by over 0.4 Å between the ends, so the energies may include a change in the stack itself.", "HSE06": 0.1, "HISS": 0.17, "r²SCAN": 0.17, "r²SCAN+rVV10": 0.17, "RPBE": 0.0}], "agreement": {"margin": 0.05, "all methods": {"on_each_member's_sign": {"agree": 1, "disagree": 0, "too_close_to_tell": 1}, "on_each_pair's_order": {"agree": 1, "disagree": 0}}, "HISS against HSE06": {"on_each_member's_sign": {"agree": 2, "disagree": 0}, "on_each_pair's_order": {"agree": 1, "disagree": 0}, "mean_difference": 0.12, "mean_absolute_difference_as_percent_of_the_mean_size": 14.8, "mean_absolute_difference_in_changes_between_members_as_percent_of_their_mean_size": 7.0}, "r²SCAN against HSE06": {"on_each_member's_sign": {"agree": 2, "disagree": 0}, "on_each_pair's_order": {"agree": 1, "disagree": 0}, "mean_difference": 0.04, "mean_absolute_difference_as_percent_of_the_mean_size": 4.9, "mean_absolute_difference_in_changes_between_members_as_percent_of_their_mean_size": 4.2}, "r²SCAN+rVV10 against HSE06": {"on_each_member's_sign": {"agree": 2, "disagree": 0}, "on_each_pair's_order": {"agree": 1, "disagree": 0}, "mean_difference": 0.04, "mean_absolute_difference_as_percent_of_the_mean_size": 4.9, "mean_absolute_difference_in_changes_between_members_as_percent_of_their_mean_size": 4.2}, "RPBE against HSE06": {"on_each_member's_sign": {"agree": 1, "disagree": 0, "too_close_to_tell": 1}, "on_each_pair's_order": {"agree": 1, "disagree": 0}, "mean_difference": -0.18, "mean_absolute_difference_as_percent_of_the_mean_size": 22.2, "mean_absolute_difference_in_changes_between_members_as_percent_of_their_mean_size": 11.3}}}, {"quantity": "the top's height over the separated reactants, with the site neutral, any molecule in the gas and any carrier at the band edge of amorphous InGaZnO₄, in eV", "methods_and_checks": ["Plane-wave PAW DFT, with waves that fade out about a cutoff of 510 eV and end at 561, the one k-point (¼, ¼, ¼) and 0.01 eV of Gaussian smearing. A learned potential proposed each route, and r²SCAN and HSE06 each relaxed its ends and its elastic band, unless a member's note says otherwise. The other hybrids are single points on HSE06's path, and the other functionals on r²SCAN's. Each member has its own lowest route, so the partner atoms can differ, as well as what the series changes. A route has a start and an end. Each is this route's own local minimum, with the reactants or the products side by side, and their lowest form can lie well under it. Against 10 measured activation energies of H₂'s reaction with dangling bonds and of the H's loss, with zero-point terms, HSE06 was 0.35 eV off on average (16% of their size). That missed our marks, but beat predicting no change between like cases. The others' mean misses were: HISS 0.36 eV (17%), r²SCAN 0.39 eV (18%). At the Si and Ge of a channel, its barriers counted from H₂ in the gas were on average 0.33 eV too low (21%), and its energies to free an H atom 0.48 eV too high (18%). Some of the measured barriers count from H₂ dissolved in the oxide, which could move that first error by 0.1 eV (6%) either way. Those are all in Si, SiGe, SiC or SiO₂, and no other material's, passivant's or step's energy was checked."], "members": [{"member": "one of the stack's own Si–O bonds, at Si168–O207, 2.1 Å into the amorphous SiO₂ from interface 1, amorphous InGaZnO₄ under amorphous SiO₂", "note": "In HSE06 and r²SCAN an atom over 5 Å away moves by over 0.4 Å between the ends, so the energies may include a change in the stack itself. In r²SCAN another route's start, with the reactants placed otherwise, lies 0.19 eV under this one's, so the barrier from there is that much higher.", "HSE06": 2.68, "HISS": 2.77, "r²SCAN": 2.64, "r²SCAN+rVV10": 2.55, "RPBE": 2.78}, {"member": "one of the stack's own Zn–O bonds, at Zn58–O180, 0.1 Å into the amorphous SiO₂ from interface 1, amorphous InGaZnO₄ under amorphous SiO₂", "note": "In HSE06 and r²SCAN an atom over 5 Å away moves by over 0.4 Å between the ends, so the energies may include a change in the stack itself.", "HSE06": 1.71, "HISS": 1.77, "r²SCAN": 1.61, "r²SCAN+rVV10": 1.51, "RPBE": 1.93}], "agreement": {"margin": 0.05, "all methods": {"on_each_member's_sign": {"agree": 2, "disagree": 0}, "on_each_pair's_order": {"agree": 1, "disagree": 0}}, "HISS against HSE06": {"on_each_member's_sign": {"agree": 2, "disagree": 0}, "on_each_pair's_order": {"agree": 1, "disagree": 0}, "mean_difference": 0.075, "mean_absolute_difference_as_percent_of_the_mean_size": 3.4, "mean_absolute_difference_in_changes_between_members_as_percent_of_their_mean_size": 3.1}, "r²SCAN against HSE06": {"on_each_member's_sign": {"agree": 2, "disagree": 0}, "on_each_pair's_order": {"agree": 1, "disagree": 0}, "mean_difference": -0.07, "mean_absolute_difference_as_percent_of_the_mean_size": 3.2, "mean_absolute_difference_in_changes_between_members_as_percent_of_their_mean_size": 6.2}, "r²SCAN+rVV10 against HSE06": {"on_each_member's_sign": {"agree": 2, "disagree": 0}, "on_each_pair's_order": {"agree": 1, "disagree": 0}, "mean_difference": -0.165, "mean_absolute_difference_as_percent_of_the_mean_size": 7.5, "mean_absolute_difference_in_changes_between_members_as_percent_of_their_mean_size": 7.2}, "RPBE against HSE06": {"on_each_member's_sign": {"agree": 2, "disagree": 0}, "on_each_pair's_order": {"agree": 1, "disagree": 0}, "mean_difference": 0.16, "mean_absolute_difference_as_percent_of_the_mean_size": 7.3, "mean_absolute_difference_in_changes_between_members_as_percent_of_their_mean_size": 12.4}}}]}